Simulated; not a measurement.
{"formula": "LuNiPb", "space_group": "P-62m", "property": "orbital make-up of the electronic states", "method": {"name": "r²SCAN, with Löwdin's projections of the states", "program": "our DFT code", "known_error": "In our tests on 61 crystals, our DFT code and VASP agreed within 0.05 eV on a centre and 1 point on a share nine times in ten, but another choice of orbitals often changes a share by 10 to 60% of itself, and typically moves a centre by 0.1 eV, or by 0.3 for an early metal's d and 0.7 for a metal's p."}, "notes": ["Our DFT code projects the states on free atoms' orbitals, made orthogonal by Löwdin's method, and our own script averages over energy, so counts and shares are approximate.", "A shell's centre is the mean energy of the middle 80% of its filled states, over all its element's atoms, and its marks are the means around their 10% and 90% points. Its count includes its share of the bonds, so a formally empty shell has one too.", "Energies are from the Fermi level, and states are counted down to −12 eV, or −17 for Lu 5d, Pb 6s and Pb 6p. A shell may have gaps between its marks, so its centre is a mean and needn't be a level. Weight in a distant band can pull a mark far out, and the centre too.", "Densities of states are of both spins, and are converged to about 5%, except beside narrow peaks and in dips. Those at the Fermi level are averaged over about 0.1 eV, so beside a steep edge they take in its tail.", "The rest of the states lies in shells that aren't named, such as most elements' outer s, or in no orbital, as between the atoms. Most metals' empty p shells aren't projected on, so their neighbours' counts and shares take in part of that weight.", "The d shell of Lu is wide enough to take in part of the neighbours' states, so its weight in the filled states and at the Fermi level can be too high.", "r²SCAN puts Lu's filled 4f levels too high, so their centre is too shallow.", "These states are calculated without spin–orbit coupling, which would split Lu 4f and Pb 6p."], "caution": "The crystal's structure or ground state is in some doubt; see the notes after the results.", "structure": {"cell": {"a": 7.447, "c": 3.705}, "sites": [["Lu", "3f", 0.3984, 0, 0], ["Ni", "1a", 0, 0, 0], ["Ni", "2d", "1/3", "2/3", 0.5], ["Pb", "3g", 0.7312, 0, 0.5]], "relaxed_in": "r²SCAN", "starting_structure": "a calculated one from the Materials Project"}, "values": {"filled_shells": {"Lu 5d": {"electrons_per_atom": 2.2, "centre_eV": -2.58, "lower_mark_eV": -7.7, "upper_mark_eV": -0.5}, "Lu 4f": {"electrons_per_atom": 14.0, "centre_eV": -5.13, "lower_mark_eV": -5.2, "upper_mark_eV": -5.1}, "Ni 3d": {"electrons_per_atom": 8.9, "centre_eV": -1.83, "lower_mark_eV": -2.7, "upper_mark_eV": -1.1}, "Pb 6s": {"electrons_per_atom": 1.4, "centre_eV": -9.42, "lower_mark_eV": -10.9, "upper_mark_eV": -5.4}, "Pb 6p": {"electrons_per_atom": 2.9, "centre_eV": -3.1, "lower_mark_eV": -5.8, "upper_mark_eV": -0.8}}, "states_at_the_fermi_level_per_eV_per_atom": 0.34, "mean_states_per_eV_per_atom_in_ranges_from_the_fermi_level": {"−1.5 to 0 eV": 0.77, "−0.3 to 0 eV": 0.42, "0 to 0.3 eV": 0.27, "0 to 1.5 eV": 0.48}, "shares_at_the_fermi_level_percent": {"Lu 5d": 33, "Ni 3d": 30, "Pb 6p": 22, "Pb 6s": 2, "the rest": 13}, "states_at_the_fermi_level_per_eV_per_atom_of_its_element": {"Lu 5d": 0.34, "Lu 4f": 0.001, "Ni 3d": 0.3, "Pb 6s": 0.025, "Pb 6p": 0.22}}, "ground_state": {"method": "r²SCAN", "program": "our DFT code", "energy_above_hull_meV_per_atom": 5, "magnetic_order": "none"}, "notes_on_the_results": {"notes": ["Within 1.5 eV of the Fermi level the density of states, per eV and atom and averaged over about 0.1 eV, is highest (1.87) at the lower end of that range. Within 1.5 eV of the Fermi level it is lowest (0.25) at +0.20 eV.", "The remaining notes are on the crystal's structure and ground state.", "The crystal lies 5 meV per atom above another structure of this formula, one from our own calculations in space group F-43m."]}, "run_times": {"this_property": ["Our DFT code, r²SCAN single point with density of states (9 atoms, 360 k-points, 1,800-point k-mesh for the density of states): 37 s on 16 vCPUs (AMD EPYC)."]}}